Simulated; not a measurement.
{"material": "VPt₃ on InGaP₂(001)", "family": "metallic compounds on III–V and II–VI semiconductors", "design": {"semiconductor": "InGaP2", "face": "(001)", "contact": "VPt3"}, "name": "VPt₃ on InGaP₂(001)", "semiconductor": "InGaP2", "semiconductor_face": "(001)", "contact": "VPt3", "contact_structure": "relaxed from COD 2311011", "contact_space_group": "I4/mmm", "spin": "none, so any magnetic order is left out", "terminating_element": null, "segregated_element": null, "method": "Periodic cells of alternating semiconductor and contact, each with two interfaces and its own orientation of the contact, which takes the strain. The learned potential PET-MAD chose each cell's endings and arrangement. Our DFT code then relaxed all but the semiconductor's middle in r²SCAN (PAW, 480 eV). A barrier joins r²SCAN's Fermi level to the bulk's HSE06 band edges through the electrostatic potential in that middle, with spin–orbit coupling in the valence edge. It and the interface energy are means of the cell's two interfaces. The interface energy is against the bulk semiconductor and the strained contact, whose strain energy is the learned potential's, at the chemical potentials given, and against the pure element for any added atoms. A relaxation has settled once its forces are under 0.12 eV/Å and the next step promises under 0.03 eV, or once they are under 0.35 eV/Å and two steps have gained under 0.03 eV.", "check_against_measurements": {"summary": "This method failed its comparison with measurements on such contacts. Against 47 published barriers of cleanly laid contacts on III–V crystals, nearly all pure metals and two on an antimony-covered face, it was 0.30 eV off (root mean square), and 0.19 eV too low on average. The difference between two contacts on one crystal was 0.22 eV off, which is worse than the 0.17 eV of predicting none, though the difference between two semiconductors under one metal did beat that. These compounds, the ordered alloys and interface energies are unchecked. So these values are this method's, and aren't known to be a real contact's.", "properties": {}}, "notes": ["every interface is clean and at 0 K; the search lets the outer 3 to 4 Å of each crystal mix, which for a reactive metal can take up most or all of the contact, as that may be only 11 Å thick", "the search is short and can miss the lowest arrangement, and the barriers have no image lowering or band bending", "the k-mesh is shifted to leave out the zone's centre, so states at a band's very edge aren't sampled; a negative barrier means that the Fermi level lies in the band, and its size is rough", "VASP supplied the band edges' small steps from the k-mesh to the true extrema, and the spin–orbit shift", "InGaP₂ is an ordered crystal, which stands for the alloy with equal parts"], "caution": "Some of these results are doubtful; see the notes after them.", "electron_barrier_eV": 0.67, "hole_barrier_eV": 1.07, "hse06_band_gap_eV": 1.73, "interface_energy_J_per_m2": 0.31, "values_are": "means over the cells", "cells_without_a_result": 0, "barrier_standard_error_eV": 0.09, "barrier_standard_error_is": "from these cells' scatter", "chemical_potentials_against_the_elements_eV": {"In": -0.56, "Ga": -0.56, "P": -0.28, "V": -0.98, "Pt": -0.33}, "cells": [{"contact_face": "(100)", "contact_strains_percent": [3.5, 2.2], "area_angstrom2": 64.1, "formula": "Ga21In16P40Pt42V13", "electron_barrier_eV": 0.57, "hole_barrier_eV": 1.16, "interface_energy_J_per_m2": 0.26, "rough_electron_barriers_at_the_semiconductors_upper_and_lower_faces_from_the_field_in_its_middle_eV": [0.71, 0.44], "k_mesh": [4, 4, 1], "largest_force_eV_per_angstrom": 0.078, "relaxation_settled": true, "thickest_mixed_layer_angstrom": 0.5, "contact_atoms": 55, "contact_atoms_over_3.6_angstrom_from_the_semiconductors": 29, "structure_from_the_learned_potential": {"lattice_angstrom": [[8.004, 0.0, 0.0], [0.0, 8.004, 0.0], [-0.009, 3.977, 39.654]], "species": ["V", "V", "Pt", "Pt", "Pt", "Pt", "Pt", "Pt", "V", "V", "Pt", "Pt", "Pt", "Pt", "Pt", "Pt", "P", "P", "P", "P", "Ga", "Ga", "Ga", "Ga", "P", "P", "P", "P", "In", "In", "In", "In", "P", "P", "P", "P", "Ga", "Ga", "Ga", "Ga", "P", "P", "P", "P", "In", "In", "In", "In", "P", "P", "P", "P", "Ga", "Ga", "Ga", "Ga", "P", "P", "P", "P", "In", "In", "In", "In", "P", "P", "P", "P", "Ga", "Ga", "Ga", "Ga", "P", "P", "P", "P", "In", "In", "In", "In", "P", "P", "P", "P", "Ga", "Ga", "Ga", "Ga", "P", "P", "P", "P", "Pt", "Pt", "Pt", "Pt", "Pt", "Pt", "V", "Ga", "Pt", "Pt", "V", "V", "Pt", "Pt", "Pt", "Pt", "V", "V", "Pt", "Pt", "Pt", "Pt", "Pt", "Pt", "V", "V", "Pt", "Pt", "Pt", "Pt", "Pt", "Pt", "V", "V", "Pt", "Pt", "Pt", "Pt", "Pt", "Pt"], "cartesian_positions_angstrom": [[6.005, 8.007, -16.088], [2.007, 8.006, -16.087], [1.998, 4.004, -16.046], [6.002, 4.004, -16.046], [4.003, 6.01, -16.034], [4.004, 1.998, -16.033], [8.005, 6.01, -16.034], [8.006, 1.999, -16.033], [4.005, 4.006, -14.274], [0.003, 4.006, -14.273], [4.001, 8.009, -14.115], [-0.001, 8.009, -14.115], [6.001, 5.921, -14.089], [2.002, 2.084, -14.084], [2.0, 5.921, -14.089], [6.003, 2.083, -14.084], [3.999, 5.96, -12.812], [4.001, 2.056, -12.809], [8.002, 5.96, -12.812], [8.003, 2.056, -12.81], [4.005, 8.01, -11.423], [8.006, 8.01, -11.423], [4.009, 4.01, -11.389], [0.007, 4.01, -11.388], [2.003, 8.011, -10.139], [6.005, 8.012, -10.138], [2.008, 4.009, -10.106], [6.009, 4.009, -10.105], [6.001, 6.018, -8.563], [6.001, 2.002, -8.563], [1.999, 2.002, -8.564], [1.999, 6.019, -8.563], [8.003, 6.007, -7.029], [-0.001, 1.998, -7.03], [4.0, 6.007, -7.03], [4.0, 1.998, -7.029], [0.0, 0.0, -5.714], [0.0, 4.002, -5.714], [4.002, 8.004, -5.714], [4.002, 4.002, -5.714], [6.003, 0.0, -4.406], [6.003, 4.002, -4.406], [2.001, 8.004, -4.406], [2.001, 4.002, -4.406], [6.003, 6.003, -2.857], [6.003, 2.001, -2.857], [2.001, 6.003, -2.857], [2.001, 2.001, -2.857], [8.004, 6.003, -1.308], [0.0, 2.001, -1.308], [4.002, 6.003, -1.308], [4.002, 2.001, -1.308], [0.0, 0.0, 0.0], [0.0, 4.002, 0.0], [4.002, 8.004, 0.0], [4.002, 4.002, 0.0], [6.003, 0.0, 1.308], [6.003, 4.002, 1.308], [2.001, 8.004, 1.308], [2.001, 4.002, 1.308], [6.003, 6.003, 2.857], [6.003, 2.001, 2.857], [2.001, 6.003, 2.857], [2.001, 2.001, 2.857], [8.004, 6.003, 4.406], [0.0, 2.001, 4.406], [4.002, 6.003, 4.406], [4.002, 2.001, 4.406], [0.0, 0.0, 5.714], [0.0, 4.002, 5.714], [4.002, 8.004, 5.714], [4.002, 4.002, 5.714], [6.002, -0.006, 7.03], [6.0, 3.996, 7.019], [2.002, 7.998, 7.03], [2.005, 3.995, 7.019], [2.001, 5.989, 8.565], [2.001, 2.003, 8.565], [5.999, 2.004, 8.565], [5.999, 5.99, 8.566], [-0.002, 2.005, 10.112], [8.002, 5.971, 10.113], [3.999, 5.98, 10.131], [4.0, 1.998, 10.13], [0.007, 7.991, 11.336], [4.005, 7.992, 11.388], [7.998, 3.987, 11.429], [3.994, 3.988, 11.434], [6.058, 7.983, 12.723], [1.958, 7.985, 12.729], [5.991, 3.982, 12.859], [1.991, 3.986, 12.86], [5.999, 1.916, 14.104], [5.997, 6.049, 14.104], [1.974, 1.923, 14.108], [1.976, 6.045, 14.108], [3.99, 3.98, 14.154], [7.988, 3.979, 14.186], [8.001, 7.985, 14.256], [4.001, 7.977, 14.613], [7.996, 6.012, 16.09], [7.996, 1.949, 16.092], [2.001, 3.979, 16.141], [5.992, 3.978, 16.14], [1.939, 7.984, 16.135], [6.057, 7.983, 16.139], [3.994, 2.035, 16.148], [3.995, 5.922, 16.152], [3.997, 7.98, 17.965], [8.001, 7.98, 17.976], [3.992, 3.979, 18.037], [7.996, 3.982, 17.964], [6.004, 2.02, 17.989], [1.985, 2.019, 17.989], [6.005, 5.94, 17.99], [1.985, 5.942, 17.989], [1.99, 3.979, 19.874], [6.004, 3.979, 19.874], [1.996, 7.983, 19.875], [5.994, 7.983, 19.875], [3.995, 6.037, 19.859], [7.998, 6.02, 19.861], [3.995, 1.923, 19.86], [7.997, 1.941, 19.861], [8.0, 7.981, 21.716], [3.998, 7.982, 21.722], [7.996, 3.98, 21.727], [3.994, 3.98, 21.722], [1.994, 2.022, 21.742], [5.996, 2.022, 21.742], [1.994, 5.937, 21.744], [5.996, 5.938, 21.743]]}, "structure_relaxed_in_r2scan": {"lattice_angstrom": [[8.004, 0.0, 0.0], [0.0, 8.004, 0.0], [-0.006, 3.981, 39.632]], "species": ["V", "V", "Pt", "Pt", "Pt", "Pt", "Pt", "Pt", "V", "V", "Pt", "Pt", "Pt", "Pt", "Pt", "Pt", "P", "P", "P", "P", "Ga", "Ga", "Ga", "Ga", "P", "P", "P", "P", "In", "In", "In", "In", "P", "P", "P", "P", "Ga", "Ga", "Ga", "Ga", "P", "P", "P", "P", "In", "In", "In", "In", "P", "P", "P", "P", "Ga", "Ga", "Ga", "Ga", "P", "P", "P", "P", "In", "In", "In", "In", "P", "P", "P", "P", "Ga", "Ga", "Ga", "Ga", "P", "P", "P", "P", "In", "In", "In", "In", "P", "P", "P", "P", "Ga", "Ga", "Ga", "Ga", "P", "P", "P", "P", "Pt", "Pt", "Pt", "Pt", "Pt", "Pt", "V", "Ga", "Pt", "Pt", "V", "V", "Pt", "Pt", "Pt", "Pt", "V", "V", "Pt", "Pt", "Pt", "Pt", "Pt", "Pt", "V", "V", "Pt", "Pt", "Pt", "Pt", "Pt", "Pt", "V", "V", "Pt", "Pt", "Pt", "Pt", "Pt", "Pt"], "cartesian_positions_angstrom": [[6.0, 8.006, -16.056], [2.006, 8.006, -16.056], [2.006, 4.003, -16.052], [5.998, 4.003, -16.051], [4.003, 5.994, -16.034], [4.003, 2.014, -16.034], [8.005, 5.984, -16.034], [8.005, 2.024, -16.034], [4.002, 4.004, -14.32], [0.0, 4.004, -14.322], [4.004, 8.006, -14.158], [0.002, 8.006, -14.165], [6.005, 5.944, -14.094], [2.002, 2.063, -14.094], [2.002, 5.944, -14.094], [6.005, 2.062, -14.094], [4.003, 5.993, -12.795], [4.003, 2.016, -12.794], [8.005, 5.998, -12.794], [8.005, 2.011, -12.794], [4.003, 8.008, -11.404], [8.006, 8.008, -11.401], [4.004, 4.005, -11.407], [0.002, 4.005, -11.41], [2.003, 8.008, -10.132], [6.003, 8.008, -10.133], [2.002, 4.005, -10.128], [6.005, 4.005, -10.129], [6.003, 6.006, -8.579], [6.003, 2.006, -8.578], [2.001, 2.006, -8.578], [2.001, 6.006, -8.578], [8.004, 6.005, -7.027], [-0.0, 2.001, -7.027], [4.002, 6.004, -7.027], [4.003, 2.001, -7.027], [0.0, 0.0, -5.714], [0.0, 4.002, -5.714], [4.002, 8.004, -5.714], [4.002, 4.002, -5.714], [6.003, 0.0, -4.406], [6.003, 4.002, -4.406], [2.001, 8.004, -4.406], [2.001, 4.002, -4.406], [6.003, 6.003, -2.857], [6.003, 2.001, -2.857], [2.001, 6.003, -2.857], [2.001, 2.001, -2.857], [8.004, 6.003, -1.308], [0.0, 2.001, -1.308], [4.002, 6.003, -1.308], [4.002, 2.001, -1.308], [0.0, 0.0, 0.0], [0.0, 4.002, 0.0], [4.002, 8.004, 0.0], [4.002, 4.002, 0.0], [6.003, 0.0, 1.308], [6.003, 4.002, 1.308], [2.001, 8.004, 1.308], [2.001, 4.002, 1.308], [6.003, 6.003, 2.857], [6.003, 2.001, 2.857], [2.001, 6.003, 2.857], [2.001, 2.001, 2.857], [8.004, 6.003, 4.406], [0.0, 2.001, 4.406], [4.002, 6.003, 4.406], [4.002, 2.001, 4.406], [0.0, 0.0, 5.714], [0.0, 4.002, 5.714], [4.002, 8.004, 5.714], [4.002, 4.002, 5.714], [6.002, -0.004, 7.034], [6.002, 3.998, 7.012], [2.001, 8.0, 7.034], [2.001, 3.998, 7.012], [1.997, 5.984, 8.581], [1.997, 2.009, 8.581], [5.999, 2.01, 8.581], [5.999, 5.984, 8.581], [-0.005, 2.018, 10.129], [7.999, 5.963, 10.129], [3.997, 5.967, 10.131], [3.998, 2.015, 10.13], [-0.013, 7.991, 11.352], [3.991, 7.993, 11.367], [8.0, 3.99, 11.468], [3.997, 3.99, 11.468], [6.016, 7.989, 12.711], [1.958, 7.989, 12.708], [6.01, 3.985, 12.908], [1.985, 3.986, 12.911], [6.011, 1.895, 14.119], [6.01, 6.076, 14.117], [1.992, 1.892, 14.119], [1.995, 6.08, 14.117], [3.999, 3.984, 14.163], [8.0, 3.986, 14.212], [7.997, 7.986, 14.338], [3.997, 7.983, 14.591], [8.0, 6.04, 16.099], [7.999, 1.927, 16.099], [2.026, 3.983, 16.124], [5.969, 3.983, 16.126], [1.946, 7.986, 16.194], [6.047, 7.986, 16.194], [3.998, 2.012, 16.165], [3.998, 5.952, 16.166], [3.996, 7.984, 17.964], [8.0, 7.985, 17.98], [3.995, 3.982, 18.024], [7.999, 3.983, 17.925], [6.008, 2.049, 17.996], [1.985, 2.048, 17.996], [6.008, 5.917, 17.996], [1.986, 5.918, 17.996], [1.976, 3.982, 19.868], [6.019, 3.982, 19.868], [1.986, 7.984, 19.877], [6.007, 7.984, 19.876], [3.997, 6.042, 19.85], [7.999, 6.012, 19.851], [3.997, 1.922, 19.851], [7.999, 1.953, 19.851], [7.999, 7.984, 21.651], [3.997, 7.984, 21.657], [7.998, 3.982, 21.722], [3.996, 3.982, 21.698], [1.996, 2.048, 21.731], [5.998, 2.048, 21.731], [1.996, 5.916, 21.73], [5.998, 5.916, 21.73]]}}, {"contact_face": "(001)", "contact_strains_percent": [3.5, 3.5], "area_angstrom2": 64.1, "formula": "Ga20In16P40Pt44V12", "electron_barrier_eV": 0.5, "hole_barrier_eV": 1.24, "interface_energy_J_per_m2": 0.11, "k_mesh": [4, 4, 1], "largest_force_eV_per_angstrom": 0.053, "relaxation_settled": true, "thickest_mixed_layer_angstrom": 0.0, "contact_atoms": 56, "contact_atoms_over_3.6_angstrom_from_the_semiconductors": 32, "structure_from_the_learned_potential": {"lattice_angstrom": [[8.004, 0.0, 0.0], [0.0, 8.004, 0.0], [-2.005, -2.019, 39.785]], "species": ["V", "V", "V", "V", "Pt", "Pt", "Pt", "Pt", "Pt", "Pt", "Pt", "Pt", "Pt", "Pt", "Pt", "Pt", "P", "P", "P", "P", "Ga", "Ga", "Ga", "Ga", "P", "P", "P", "P", "In", "In", "In", "In", "P", "P", "P", "P", "Ga", "Ga", "Ga", "Ga", "P", "P", "P", "P", "In", "In", "In", "In", "P", "P", "P", "P", "Ga", "Ga", "Ga", "Ga", "P", "P", "P", "P", "In", "In", "In", "In", "P", "P", "P", "P", "Ga", "Ga", "Ga", "Ga", "P", "P", "P", "P", "In", "In", "In", "In", "P", "P", "P", "P", "Ga", "Ga", "Ga", "Ga", "P", "P", "P", "P", "Pt", "Pt", "Pt", "Pt", "Pt", "Pt", "Pt", "Pt", "Pt", "Pt", "Pt", "Pt", "V", "V", "V", "V", "Pt", "Pt", "Pt", "Pt", "Pt", "Pt", "Pt", "Pt", "V", "V", "V", "V", "Pt", "Pt", "Pt", "Pt", "Pt", "Pt", "Pt", "Pt", "Pt", "Pt", "Pt", "Pt"], "cartesian_positions_angstrom": [[6.006, 8.002, -16.144], [2.004, 4.0, -16.144], [6.003, 3.997, -16.143], [2.001, 8.0, -16.143], [3.999, 5.998, -16.069], [4.001, 1.999, -16.069], [8.002, 1.994, -16.069], [8.003, 6.003, -16.069], [8.004, 3.999, -14.266], [4.003, 8.001, -14.264], [4.002, 3.999, -14.26], [0.001, 8.001, -14.257], [6.004, 5.997, -14.134], [6.004, 1.996, -14.134], [2.002, 1.996, -14.134], [2.002, 5.997, -14.134], [4.003, 6.007, -12.807], [4.003, 2.002, -12.807], [0.001, 6.002, -12.807], [0.001, 2.006, -12.807], [8.008, 8.008, -11.404], [4.006, 4.006, -11.403], [4.006, 8.008, -11.401], [8.008, 4.006, -11.399], [2.005, 8.01, -10.121], [6.009, 8.01, -10.121], [2.007, 4.009, -10.12], [6.007, 4.009, -10.12], [2.002, 2.008, -8.561], [6.004, 2.007, -8.562], [6.003, 6.01, -8.561], [2.002, 6.01, -8.561], [8.004, 6.003, -7.028], [-0.0, 2.001, -7.028], [4.003, 6.004, -7.028], [4.003, 2.001, -7.028], [0.0, 0.0, -5.714], [0.0, 4.002, -5.714], [4.002, 8.004, -5.714], [4.002, 4.002, -5.714], [6.003, 0.0, -4.406], [6.003, 4.002, -4.406], [2.001, 8.004, -4.406], [2.001, 4.002, -4.406], [6.003, 6.003, -2.857], [6.003, 2.001, -2.857], [2.001, 6.003, -2.857], [2.001, 2.001, -2.857], [8.004, 6.003, -1.308], [0.0, 2.001, -1.308], [4.002, 6.003, -1.308], [4.002, 2.001, -1.308], [0.0, 0.0, 0.0], [0.0, 4.002, 0.0], [4.002, 8.004, 0.0], [4.002, 4.002, 0.0], [6.003, 0.0, 1.308], [6.003, 4.002, 1.308], [2.001, 8.004, 1.308], [2.001, 4.002, 1.308], [6.003, 6.003, 2.857], [6.003, 2.001, 2.857], [2.001, 6.003, 2.857], [2.001, 2.001, 2.857], [8.004, 6.003, 4.406], [0.0, 2.001, 4.406], [4.002, 6.003, 4.406], [4.002, 2.001, 4.406], [0.0, 0.0, 5.714], [0.0, 4.002, 5.714], [4.002, 8.004, 5.714], [4.002, 4.002, 5.714], [6.004, -0.004, 7.029], [6.003, 4.0, 7.029], [2.002, 8.0, 7.029], [2.002, 3.999, 7.03], [2.0, 6.0, 8.563], [6.001, 6.0, 8.563], [2.0, 1.997, 8.563], [6.001, 1.998, 8.562], [-0.003, 5.99, 10.121], [8.001, 1.989, 10.121], [4.0, 5.991, 10.122], [4.001, 1.989, 10.122], [-0.002, 7.991, 11.402], [-0.002, 3.989, 11.403], [4.0, 3.989, 11.403], [4.0, 7.991, 11.404], [5.999, 3.983, 12.809], [6.002, 7.985, 12.809], [1.998, 3.983, 12.81], [1.996, 7.985, 12.81], [6.0, 5.983, 14.138], [1.997, 1.981, 14.138], [6.0, 1.981, 14.138], [1.997, 5.983, 14.138], [3.999, 7.983, 14.26], [3.999, 3.981, 14.263], [-0.003, 3.981, 14.262], [-0.003, 7.983, 14.265], [5.998, 3.983, 16.071], [1.998, 7.985, 16.071], [5.996, 7.986, 16.071], [1.996, 3.984, 16.071], [4.002, 1.978, 16.141], [4.0, 5.982, 16.141], [-0.001, 5.979, 16.141], [-0.002, 1.98, 16.141], [-0.004, 7.984, 17.986], [-0.004, 3.982, 17.987], [3.998, 7.984, 17.987], [3.998, 3.982, 17.986], [1.996, 1.98, 17.99], [1.997, 5.982, 17.99], [5.999, 1.98, 17.99], [5.999, 5.982, 17.99], [6.002, 3.98, 19.891], [6.003, 7.983, 19.891], [2.001, 3.981, 19.891], [2.0, 7.983, 19.891], [7.997, 1.98, 19.893], [7.998, 5.984, 19.893], [3.996, 1.982, 19.893], [3.995, 5.982, 19.893], [5.999, 1.979, 21.801], [5.999, 5.981, 21.798], [1.997, 1.979, 21.799], [1.997, 5.981, 21.801], [8.0, 3.98, 21.797], [8.0, 7.982, 21.799], [3.998, 3.98, 21.799], [3.998, 7.982, 21.797]]}, "structure_relaxed_in_r2scan": {"lattice_angstrom": [[8.004, 0.0, 0.0], [0.0, 8.004, 0.0], [-2.001, -2.019, 39.717]], "species": ["V", "V", "V", "V", "Pt", "Pt", "Pt", "Pt", "Pt", "Pt", "Pt", "Pt", "Pt", "Pt", "Pt", "Pt", "P", "P", "P", "P", "Ga", "Ga", "Ga", "Ga", "P", "P", "P", "P", "In", "In", "In", "In", "P", "P", "P", "P", "Ga", "Ga", "Ga", "Ga", "P", "P", "P", "P", "In", "In", "In", "In", "P", "P", "P", "P", "Ga", "Ga", "Ga", "Ga", "P", "P", "P", "P", "In", "In", "In", "In", "P", "P", "P", "P", "Ga", "Ga", "Ga", "Ga", "P", "P", "P", "P", "In", "In", "In", "In", "P", "P", "P", "P", "Ga", "Ga", "Ga", "Ga", "P", "P", "P", "P", "Pt", "Pt", "Pt", "Pt", "Pt", "Pt", "Pt", "Pt", "Pt", "Pt", "Pt", "Pt", "V", "V", "V", "V", "Pt", "Pt", "Pt", "Pt", "Pt", "Pt", "Pt", "Pt", "V", "V", "V", "V", "Pt", "Pt", "Pt", "Pt", "Pt", "Pt", "Pt", "Pt", "Pt", "Pt", "Pt", "Pt"], "cartesian_positions_angstrom": [[6.003, 8.004, -16.144], [2.001, 4.002, -16.144], [6.002, 4.001, -16.144], [2.0, 8.003, -16.143], [4.0, 6.001, -16.068], [4.001, 2.002, -16.068], [8.002, 1.998, -16.068], [8.003, 6.005, -16.068], [8.002, 4.001, -14.243], [4.001, 8.004, -14.242], [4.001, 4.001, -14.238], [-0.001, 8.004, -14.237], [6.002, 6.003, -14.12], [6.002, 2.001, -14.119], [2.0, 2.001, -14.12], [2.0, 6.003, -14.119], [4.001, 6.004, -12.806], [4.001, 2.0, -12.806], [-0.001, 6.001, -12.806], [-0.001, 2.003, -12.806], [8.004, 8.004, -11.425], [4.002, 4.002, -11.424], [4.002, 8.004, -11.423], [8.004, 4.002, -11.422], [2.0, 8.006, -10.14], [6.003, 8.006, -10.14], [2.001, 4.004, -10.14], [6.002, 4.004, -10.14], [2.0, 2.003, -8.587], [6.002, 2.003, -8.587], [6.002, 6.005, -8.586], [2.0, 6.005, -8.586], [8.003, 6.003, -7.028], [-0.001, 2.001, -7.028], [4.001, 6.003, -7.028], [4.001, 2.001, -7.028], [0.0, 0.0, -5.714], [0.0, 4.002, -5.714], [4.002, 8.004, -5.714], [4.002, 4.002, -5.714], [6.003, 0.0, -4.406], [6.003, 4.002, -4.406], [2.001, 8.004, -4.406], [2.001, 4.002, -4.406], [6.003, 6.003, -2.857], [6.003, 2.001, -2.857], [2.001, 6.003, -2.857], [2.001, 2.001, -2.857], [8.004, 6.003, -1.308], [0.0, 2.001, -1.308], [4.002, 6.003, -1.308], [4.002, 2.001, -1.308], [0.0, 0.0, 0.0], [0.0, 4.002, 0.0], [4.002, 8.004, 0.0], [4.002, 4.002, 0.0], [6.003, 0.0, 1.308], [6.003, 4.002, 1.308], [2.001, 8.004, 1.308], [2.001, 4.002, 1.308], [6.003, 6.003, 2.857], [6.003, 2.001, 2.857], [2.001, 6.003, 2.857], [2.001, 2.001, 2.857], [8.004, 6.003, 4.406], [0.0, 2.001, 4.406], [4.002, 6.003, 4.406], [4.002, 2.001, 4.406], [0.0, 0.0, 5.714], [0.0, 4.002, 5.714], [4.002, 8.004, 5.714], [4.002, 4.002, 5.714], [6.003, -0.004, 7.029], [6.003, 3.998, 7.029], [2.001, 8.0, 7.029], [2.001, 3.998, 7.03], [2.0, 5.998, 8.59], [6.002, 5.998, 8.59], [2.0, 1.996, 8.59], [6.002, 1.996, 8.59], [-0.001, 5.992, 10.145], [8.003, 1.99, 10.145], [4.001, 5.992, 10.146], [4.001, 1.99, 10.146], [-0.0, 7.992, 11.43], [-0.0, 3.99, 11.431], [4.002, 3.99, 11.431], [4.002, 7.992, 11.432], [6.002, 3.986, 12.816], [6.004, 7.988, 12.816], [2.001, 3.986, 12.816], [1.999, 7.988, 12.816], [6.002, 5.986, 14.13], [1.999, 1.984, 14.13], [6.002, 1.984, 14.13], [1.999, 5.986, 14.129], [4.001, 7.987, 14.251], [4.001, 3.985, 14.253], [-0.001, 3.985, 14.252], [-0.001, 7.987, 14.254], [6.002, 3.985, 16.082], [2.001, 7.987, 16.082], [6.0, 7.987, 16.082], [1.999, 3.985, 16.082], [4.002, 1.982, 16.157], [4.002, 5.985, 16.157], [-0.001, 5.984, 16.157], [-0.0, 1.983, 16.157], [-0.001, 7.985, 17.967], [-0.001, 3.983, 17.969], [4.001, 7.985, 17.969], [4.001, 3.983, 17.967], [2.0, 1.983, 17.974], [2.0, 5.985, 17.974], [6.002, 1.983, 17.974], [6.002, 5.985, 17.974], [6.004, 3.983, 19.866], [6.005, 7.986, 19.866], [2.002, 3.984, 19.866], [2.002, 7.985, 19.866], [8.001, 1.982, 19.868], [8.002, 5.985, 19.868], [4.0, 1.983, 19.868], [3.998, 5.984, 19.868], [6.002, 1.982, 21.768], [6.002, 5.984, 21.765], [2.0, 1.982, 21.766], [2.0, 5.984, 21.768], [8.003, 3.983, 21.76], [8.003, 7.985, 21.761], [4.001, 3.983, 21.761], [4.001, 7.985, 21.76]]}}, {"contact_face": "(110)", "contact_strains_percent": [2.2, -2.4], "area_angstrom2": 64.1, "formula": "Ga18In16P37Pt52V15", "electron_barrier_eV": 0.89, "hole_barrier_eV": 0.84, "interface_energy_J_per_m2": 0.55, "rough_electron_barriers_at_the_semiconductors_upper_and_lower_faces_from_the_field_in_its_middle_eV": [0.79, 0.99], "k_mesh": [4, 4, 1], "largest_force_eV_per_angstrom": 0.086, "relaxation_settled": true, "thickest_mixed_layer_angstrom": 2.0, "contact_atoms": 67, "contact_atoms_over_3.6_angstrom_from_the_semiconductors": 38, "structure_from_the_learned_potential": {"lattice_angstrom": [[-8.004, 0.0, 0.0], [-4.002, -8.004, 0.0], [3.583, 3.036, 40.129]], "species": ["Pt", "Pt", "Pt", "Pt", "Pt", "Pt", "V", "V", "Pt", "Pt", "V", "Pt", "P", "Pt", "Pt", "Pt", "P", "P", "Pt", "P", "Pt", "P", "Pt", "Ga", "Ga", "Ga", "Ga", "P", "P", "P", "P", "In", "In", "In", "In", "P", "P", "P", "P", "Ga", "Ga", "Ga", "Ga", "P", "P", "P", "P", "In", "In", "In", "In", "P", "P", "P", "P", "Ga", "Ga", "Ga", "Ga", "P", "P", "P", "P", "In", "In", "In", "In", "P", "P", "P", "P", "Ga", "Ga", "Ga", "Ga", "P", "P", "P", "P", "In", "In", "In", "In", "P", "P", "P", "P", "Pt", "Ga", "Pt", "Pt", "Pt", "Pt", "Pt", "Pt", "Ga", "Pt", "V", "Pt", "Pt", "V", "V", "Pt", "Pt", "Pt", "Pt", "Pt", "Pt", "V", "V", "V", "Pt", "Pt", "Pt", "Pt", "Pt", "Pt", "Pt", "Pt", "Pt", "V", "V", "V", "Pt", "Pt", "Pt", "Pt", "Pt", "Pt", "Pt", "Pt", "Pt", "V", "V", "V", "Pt", "Pt", "Pt"], "cartesian_positions_angstrom": [[-6.52, -4.268, -16.96], [-2.555, -4.255, -16.928], [-6.49, -1.573, -16.897], [-10.509, -6.93, -16.884], [-2.562, -1.583, -16.844], [-6.646, -6.952, -16.879], [-0.493, -0.26, -15.706], [-8.57, -5.514, -15.76], [-4.596, -5.631, -15.566], [-8.504, -2.949, -15.517], [-4.508, -2.928, -15.462], [-4.56, -0.252, -15.279], [-6.505, -4.078, -14.583], [-2.583, -4.286, -14.198], [-6.695, -1.51, -14.05], [-2.288, -1.59, -14.014], [-5.648, -7.232, -13.923], [-9.27, -6.492, -13.837], [-3.439, -6.854, -13.287], [-4.408, -1.434, -13.074], [-7.276, -5.737, -12.994], [-8.46, -2.014, -12.617], [-5.312, -3.518, -12.555], [-3.377, -4.79, -11.843], [-8.008, -7.64, -11.445], [-8.144, -4.044, -11.388], [-8.032, -0.109, -11.278], [-6.032, -3.906, -10.296], [-5.982, 0.034, -10.08], [-6.062, -7.991, -10.079], [-10.056, -4.115, -10.044], [-5.966, -5.906, -8.67], [-5.977, -2.012, -8.612], [-2.054, -2.005, -8.573], [-9.991, -6.053, -8.456], [-7.937, -5.991, -7.016], [-4.036, -5.995, -7.005], [-4.024, -2.01, -7.002], [-8.004, -2.011, -7.056], [-8.004, -4.002, -5.714], [-4.002, -4.002, -5.714], [-8.004, -8.004, -5.714], [0.0, 0.0, -5.714], [-2.001, -4.002, -4.406], [-6.003, -4.002, -4.406], [-6.003, 0.0, -4.406], [-6.003, -8.004, -4.406], [-10.005, -6.003, -2.857], [-6.003, -6.003, -2.857], [-6.003, -2.001, -2.857], [-2.001, -2.001, -2.857], [-8.004, -6.003, -1.308], [-4.002, -6.003, -1.308], [-4.002, -2.001, -1.308], [-8.004, -2.001, -1.308], [-8.004, -4.002, 0.0], [-4.002, -4.002, 0.0], [-8.004, -8.004, 0.0], [0.0, 0.0, 0.0], [-2.001, -4.002, 1.308], [-6.003, -4.002, 1.308], [-6.003, 0.0, 1.308], [-6.003, -8.004, 1.308], [-10.005, -6.003, 2.857], [-6.003, -6.003, 2.857], [-6.003, -2.001, 2.857], [-2.001, -2.001, 2.857], [-8.004, -6.003, 4.406], [-4.002, -6.003, 4.406], [-4.002, -2.001, 4.406], [-8.004, -2.001, 4.406], [-8.004, -4.002, 5.714], [-4.002, -4.002, 5.714], [-8.004, -8.004, 5.714], [0.0, 0.0, 5.714], [-1.991, -3.981, 7.006], [-6.001, -4.017, 7.043], [-6.018, -0.053, 7.04], [-5.996, -7.978, 6.996], [-10.164, -5.998, 8.52], [-2.025, -1.951, 8.552], [-6.049, -6.031, 8.618], [-6.14, -2.051, 8.66], [-8.109, -6.038, 10.126], [-3.966, -2.068, 10.147], [-4.022, -5.899, 10.27], [-8.125, -2.092, 10.374], [-4.976, -7.93, 11.004], [-4.967, -0.029, 11.136], [-8.9, -4.216, 11.338], [-3.898, -3.905, 11.49], [-7.016, -6.447, 12.256], [-3.017, -1.363, 12.26], [-10.861, -6.415, 12.282], [-6.905, -1.331, 12.273], [-6.592, -3.88, 12.281], [-8.986, -2.619, 13.577], [-5.014, -7.873, 13.616], [-4.944, -5.222, 13.668], [-8.992, -7.887, 13.68], [-4.891, -2.501, 13.779], [-9.016, -5.217, 13.803], [-6.971, -3.874, 14.978], [-2.96, -3.877, 14.98], [-2.929, -1.214, 14.982], [-6.972, -6.544, 14.991], [-10.96, -6.544, 15.028], [-6.994, -1.214, 15.015], [-4.956, -5.223, 16.36], [-8.946, -2.546, 16.328], [-8.963, -7.891, 16.382], [-8.959, -5.207, 16.412], [-4.964, -2.55, 16.372], [-4.966, -7.876, 16.377], [-6.951, -3.886, 17.749], [-2.96, -1.218, 17.729], [-10.969, -6.553, 17.764], [-6.956, -6.555, 17.745], [-2.974, -3.886, 17.754], [-6.962, -1.216, 17.748], [-4.961, -7.885, 19.117], [-8.96, -5.218, 19.108], [-4.955, -2.55, 19.097], [-8.963, -7.886, 19.114], [-4.961, -5.221, 19.134], [-8.965, -2.548, 19.092], [-6.971, -6.557, 20.482], [-2.936, -3.891, 20.472], [-6.971, -1.218, 20.47], [-2.948, -1.218, 20.458], [-10.955, -6.556, 20.504], [-6.977, -3.891, 20.466], [-8.947, -2.562, 21.86], [-8.966, -7.88, 21.878], [-4.956, -5.235, 21.895], [-4.962, -2.562, 21.772], [-4.953, -7.877, 21.855], [-8.968, -5.212, 21.867]]}, "structure_relaxed_in_r2scan": {"lattice_angstrom": [[-8.004, 0.0, 0.0], [-4.002, -8.004, 0.0], [3.592, 3.036, 40.124]], "species": ["Pt", "Pt", "Pt", "Pt", "Pt", "Pt", "V", "V", "Pt", "Pt", "V", "Pt", "P", "Pt", "Pt", "Pt", "P", "P", "Pt", "P", "Pt", "P", "Pt", "Ga", "Ga", "Ga", "Ga", "P", "P", "P", "P", "In", "In", "In", "In", "P", "P", "P", "P", "Ga", "Ga", "Ga", "Ga", "P", "P", "P", "P", "In", "In", "In", "In", "P", "P", "P", "P", "Ga", "Ga", "Ga", "Ga", "P", "P", "P", "P", "In", "In", "In", "In", "P", "P", "P", "P", "Ga", "Ga", "Ga", "Ga", "P", "P", "P", "P", "In", "In", "In", "In", "P", "P", "P", "P", "Pt", "Ga", "Pt", "Pt", "Pt", "Pt", "Pt", "Pt", "Ga", "Pt", "V", "Pt", "Pt", "V", "V", "Pt", "Pt", "Pt", "Pt", "Pt", "Pt", "V", "V", "V", "Pt", "Pt", "Pt", "Pt", "Pt", "Pt", "Pt", "Pt", "Pt", "V", "V", "V", "Pt", "Pt", "Pt", "Pt", "Pt", "Pt", "Pt", "Pt", "Pt", "V", "V", "V", "Pt", "Pt", "Pt"], "cartesian_positions_angstrom": [[-6.544, -4.266, -16.949], [-2.572, -4.247, -16.925], [-6.517, -1.549, -16.9], [-10.539, -6.912, -16.898], [-2.572, -1.579, -16.863], [-6.649, -6.958, -16.93], [-0.537, -0.257, -15.702], [-8.595, -5.54, -15.801], [-4.628, -5.657, -15.555], [-8.506, -2.952, -15.57], [-4.507, -2.891, -15.517], [-4.565, -0.207, -15.264], [-6.456, -4.111, -14.611], [-2.646, -4.269, -14.188], [-6.69, -1.547, -14.065], [-2.26, -1.59, -14.016], [-5.597, -7.222, -13.821], [-9.265, -6.441, -13.832], [-3.418, -6.84, -13.235], [-4.414, -1.381, -13.141], [-7.291, -5.737, -12.984], [-8.452, -2.027, -12.619], [-5.253, -3.48, -12.568], [-3.386, -4.802, -11.808], [-8.017, -7.641, -11.45], [-8.163, -4.053, -11.394], [-8.043, -0.121, -11.26], [-6.028, -3.901, -10.346], [-5.977, 0.017, -10.082], [-6.083, -7.994, -10.076], [-10.06, -4.104, -10.032], [-5.972, -5.9, -8.687], [-5.957, -2.024, -8.617], [-2.051, -2.001, -8.563], [-9.99, -6.062, -8.457], [-7.933, -5.989, -7.022], [-4.043, -5.995, -7.017], [-4.017, -2.013, -6.995], [-7.993, -2.015, -7.062], [-8.004, -4.002, -5.714], [-4.002, -4.002, -5.714], [-8.004, -8.004, -5.714], [0.0, 0.0, -5.714], [-2.001, -4.002, -4.406], [-6.003, -4.002, -4.406], [-6.003, 0.0, -4.406], [-6.003, -8.004, -4.406], [-10.005, -6.003, -2.857], [-6.003, -6.003, -2.857], [-6.003, -2.001, -2.857], [-2.001, -2.001, -2.857], [-8.004, -6.003, -1.308], [-4.002, -6.003, -1.308], [-4.002, -2.001, -1.308], [-8.004, -2.001, -1.308], [-8.004, -4.002, 0.0], [-4.002, -4.002, 0.0], [-8.004, -8.004, 0.0], [0.0, 0.0, 0.0], [-2.001, -4.002, 1.308], [-6.003, -4.002, 1.308], [-6.003, 0.0, 1.308], [-6.003, -8.004, 1.308], [-10.005, -6.003, 2.857], [-6.003, -6.003, 2.857], [-6.003, -2.001, 2.857], [-2.001, -2.001, 2.857], [-8.004, -6.003, 4.406], [-4.002, -6.003, 4.406], [-4.002, -2.001, 4.406], [-8.004, -2.001, 4.406], [-8.004, -4.002, 5.714], [-4.002, -4.002, 5.714], [-8.004, -8.004, 5.714], [0.0, 0.0, 5.714], [-1.987, -3.97, 7.007], [-5.99, -4.007, 7.062], [-6.014, -0.039, 7.053], [-5.996, -7.982, 6.998], [-10.146, -5.977, 8.527], [-1.981, -1.951, 8.564], [-6.026, -6.037, 8.626], [-6.103, -2.029, 8.683], [-8.077, -6.047, 10.142], [-3.909, -2.1, 10.162], [-3.985, -5.93, 10.291], [-8.085, -2.104, 10.363], [-5.007, -7.947, 11.036], [-5.022, -0.013, 11.158], [-8.895, -4.235, 11.322], [-3.914, -3.931, 11.482], [-7.036, -6.436, 12.266], [-3.099, -1.374, 12.268], [-10.874, -6.441, 12.317], [-6.924, -1.333, 12.291], [-6.61, -3.888, 12.311], [-9.007, -2.604, 13.558], [-5.025, -7.875, 13.637], [-4.948, -5.228, 13.688], [-9.007, -7.885, 13.726], [-4.912, -2.509, 13.795], [-9.031, -5.194, 13.795], [-6.994, -3.866, 14.99], [-2.971, -3.875, 14.996], [-2.941, -1.215, 14.995], [-6.99, -6.542, 15.009], [-10.966, -6.538, 15.043], [-7.002, -1.214, 15.029], [-4.966, -5.216, 16.343], [-8.96, -2.546, 16.318], [-8.972, -7.885, 16.388], [-8.968, -5.206, 16.434], [-4.982, -2.549, 16.387], [-4.976, -7.876, 16.389], [-6.952, -3.885, 17.754], [-2.966, -1.212, 17.729], [-10.986, -6.552, 17.764], [-6.957, -6.552, 17.756], [-2.989, -3.886, 17.753], [-6.971, -1.212, 17.757], [-4.973, -7.882, 19.116], [-8.971, -5.214, 19.122], [-4.964, -2.547, 19.097], [-8.973, -7.89, 19.104], [-4.969, -5.223, 19.156], [-8.969, -2.546, 19.084], [-6.99, -6.557, 20.475], [-2.935, -3.88, 20.438], [-6.985, -1.213, 20.467], [-2.945, -1.208, 20.459], [-10.971, -6.554, 20.5], [-6.991, -3.891, 20.466], [-8.96, -2.56, 21.865], [-8.969, -7.876, 21.862], [-4.969, -5.219, 21.885], [-4.965, -2.546, 21.737], [-4.971, -7.873, 21.834], [-8.978, -5.217, 21.837]]}}, {"contact_face": "(001)", "contact_strains_percent": [3.5, 3.5], "area_angstrom2": 80.1, "formula": "Ga25In20P48Pt55V15", "electron_barrier_eV": 0.7, "hole_barrier_eV": 1.03, "interface_energy_J_per_m2": 0.34, "rough_electron_barriers_at_the_semiconductors_upper_and_lower_faces_from_the_field_in_its_middle_eV": [0.44, 0.96], "depth_of_the_deepest_atom_whose_bonding_differs_from_the_bulks_angstrom": 4.3, "k_mesh": [4, 4, 1], "largest_force_eV_per_angstrom": 0.047, "relaxation_settled": true, "thickest_mixed_layer_angstrom": 3.7, "contact_atoms": 70, "contact_atoms_over_3.6_angstrom_from_the_semiconductors": 32, "structure_from_the_learned_potential": {"lattice_angstrom": [[4.002, 8.004, 0.0], [-8.004, 4.002, 0.0], [3.533, 2.205, 39.112]], "species": ["V", "V", "Pt", "V", "Pt", "Pt", "V", "Pt", "V", "Pt", "P", "P", "Pt", "Pt", "Pt", "P", "Pt", "P", "Pt", "Pt", "Pt", "Pt", "Pt", "P", "Ga", "Ga", "Ga", "Ga", "Ga", "P", "P", "P", "P", "P", "In", "In", "In", "In", "In", "P", "P", "P", "P", "P", "Ga", "Ga", "Ga", "Ga", "Ga", "P", "P", "P", "P", "P", "In", "In", "In", "In", "In", "P", "P", "P", "P", "P", "Ga", "Ga", "Ga", "Ga", "Ga", "P", "P", "P", "P", "P", "In", "In", "In", "In", "In", "P", "P", "P", "P", "P", "Ga", "Ga", "Ga", "Ga", "Ga", "P", "P", "P", "P", "P", "In", "In", "In", "In", "In", "P", "P", "P", "P", "P", "Pt", "Ga", "Ga", "Ga", "Ga", "Ga", "Pt", "P", "P", "Pt", "Pt", "Pt", "Pt", "Pt", "Pt", "Pt", "Pt", "Pt", "P", "Pt", "Pt", "V", "Pt", "V", "V", "V", "Pt", "Pt", "V", "Pt", "Pt", "Pt", "Pt", "Pt", "Pt", "Pt", "Pt", "Pt", "Pt", "V", "V", "V", "V", "V", "Pt", "Pt", "Pt", "Pt", "Pt", "Pt", "Pt", "Pt", "Pt", "Pt", "Pt", "Pt", "Pt", "Pt", "Pt"], "cartesian_positions_angstrom": [[-0.762, 5.68, -15.823], [-3.787, 3.481, -15.806], [2.137, 5.236, -15.768], [-3.218, 8.785, -15.781], [-3.422, 6.185, -15.714], [-1.056, 2.926, -15.662], [-6.275, 6.539, -15.714], [-6.803, 3.885, -15.615], [2.552, 8.282, -15.645], [-0.005, 8.126, -15.351], [-1.4, 10.015, -15.17], [-4.44, 10.508, -14.498], [-2.327, 4.47, -13.879], [0.458, 4.404, -13.878], [-5.101, 4.954, -13.814], [-2.033, 1.715, -13.792], [-4.737, 7.67, -13.808], [0.522, 6.651, -13.502], [-1.765, 7.161, -13.494], [0.277, 1.765, -13.43], [-4.165, 2.335, -13.098], [-2.899, 9.67, -12.988], [2.608, 7.625, -12.655], [-3.561, 6.05, -12.454], [-6.831, 3.953, -11.999], [0.116, 3.567, -11.601], [-0.496, 8.468, -11.469], [-4.126, 8.293, -11.304], [-3.764, 3.816, -11.196], [1.676, 7.982, -10.451], [1.91, 4.009, -10.106], [-1.73, 3.949, -10.111], [-5.746, 4.042, -9.942], [-2.204, 8.056, -9.939], [-1.969, 1.858, -8.702], [1.894, 6.12, -8.707], [-1.958, 5.965, -8.552], [-5.968, 6.077, -8.496], [-2.024, 10.043, -8.424], [0.068, 9.993, -7.03], [-3.962, 5.999, -6.994], [-4.112, 10.036, -7.043], [-0.026, 1.979, -7.039], [0.021, 6.012, -7.002], [-4.002, 4.002, -5.714], [-4.002, 8.004, -5.714], [0.0, 0.0, -5.714], [0.0, 4.002, -5.714], [0.0, 8.004, -5.714], [-6.003, 4.002, -4.406], [2.001, 4.002, -4.406], [2.001, 8.004, -4.406], [-2.001, 4.002, -4.406], [-2.001, 8.004, -4.406], [-2.001, 10.005, -2.857], [-6.003, 6.003, -2.857], [2.001, 6.003, -2.857], [-2.001, 2.001, -2.857], [-2.001, 6.003, -2.857], [0.0, 10.005, -1.308], [-4.002, 6.003, -1.308], [-4.002, 10.005, -1.308], [0.0, 2.001, -1.308], [0.0, 6.003, -1.308], [-4.002, 4.002, 0.0], [-4.002, 8.004, 0.0], [0.0, 0.0, 0.0], [0.0, 4.002, 0.0], [0.0, 8.004, 0.0], [-6.003, 4.002, 1.308], [2.001, 4.002, 1.308], [2.001, 8.004, 1.308], [-2.001, 4.002, 1.308], [-2.001, 8.004, 1.308], [-2.001, 10.005, 2.857], [-6.003, 6.003, 2.857], [2.001, 6.003, 2.857], [-2.001, 2.001, 2.857], [-2.001, 6.003, 2.857], [0.0, 10.005, 4.406], [-4.002, 6.003, 4.406], [-4.002, 10.005, 4.406], [0.0, 2.001, 4.406], [0.0, 6.003, 4.406], [-4.002, 4.002, 5.714], [-4.002, 8.004, 5.714], [0.0, 0.0, 5.714], [0.0, 4.002, 5.714], [0.0, 8.004, 5.714], [-5.998, 4.042, 7.057], [2.023, 3.998, 7.06], [1.989, 7.967, 7.07], [-2.021, 3.987, 6.991], [-1.993, 7.961, 6.975], [-1.997, 9.961, 8.456], [-2.034, 5.978, 8.527], [-2.138, 2.014, 8.563], [-6.02, 6.034, 8.673], [1.992, 5.966, 8.67], [-0.104, 2.108, 10.08], [-0.091, 5.876, 10.119], [-3.941, 6.082, 10.157], [-3.849, 2.201, 10.529], [-4.518, 10.147, 10.799], [-2.203, 9.874, 10.994], [-0.738, 0.439, 11.604], [-0.413, 3.948, 11.569], [-3.466, 4.309, 11.631], [-3.044, 7.624, 11.722], [-0.176, 7.507, 11.783], [1.187, 9.402, 12.505], [-6.27, 3.658, 12.61], [2.489, 5.221, 12.657], [-1.926, 4.266, 13.566], [0.855, 3.904, 13.699], [-1.608, 7.114, 13.758], [-1.271, 9.923, 13.857], [-4.661, 4.73, 13.846], [0.416, 1.111, 13.852], [1.187, 6.756, 13.879], [-4.346, 7.552, 13.876], [-4.002, 10.382, 14.066], [-2.312, 1.521, 14.741], [-0.647, 2.85, 15.672], [-3.104, 5.895, 15.672], [-0.393, 5.529, 15.74], [-0.072, 8.305, 15.734], [-3.612, 3.219, 15.784], [-5.97, 6.331, 15.799], [-2.728, 8.696, 15.814], [2.35, 5.104, 15.79], [-6.315, 3.584, 15.807], [2.9, 7.86, 15.875], [-1.573, 7.094, 17.661], [-3.944, 10.294, 17.716], [-2.353, 1.544, 17.694], [-4.749, 4.777, 17.702], [0.833, 3.938, 17.703], [-1.965, 4.326, 17.64], [-4.359, 7.515, 17.638], [1.233, 6.738, 17.692], [-1.164, 9.934, 17.689], [0.451, 1.148, 17.671], [2.433, 5.096, 19.573], [0.053, 8.335, 19.546], [-6.355, 3.548, 19.589], [-0.757, 2.726, 19.595], [-3.146, 5.936, 19.604], [-0.388, 5.529, 19.59], [-2.769, 8.661, 19.572], [2.883, 7.949, 19.559], [-3.556, 3.141, 19.567], [-5.984, 6.368, 19.599], [1.268, 6.731, 21.425], [-1.152, 9.885, 21.4], [0.456, 1.119, 21.495], [-1.956, 4.298, 21.446], [-4.397, 7.554, 21.494], [0.803, 3.92, 21.537], [-1.558, 7.133, 21.522], [-3.964, 10.317, 21.465], [-2.329, 1.524, 21.459], [-4.754, 4.728, 21.435]]}, "structure_relaxed_in_r2scan": {"lattice_angstrom": [[4.002, 8.004, 0.0], [-8.004, 4.002, 0.0], [3.506, 2.194, 39.055]], "species": ["V", "V", "Pt", "V", "Pt", "Pt", "V", "Pt", "V", "Pt", "P", "P", "Pt", "Pt", "Pt", "P", "Pt", "P", "Pt", "Pt", "Pt", "Pt", "Pt", "P", "Ga", "Ga", "Ga", "Ga", "Ga", "P", "P", "P", "P", "P", "In", "In", "In", "In", "In", "P", "P", "P", "P", "P", "Ga", "Ga", "Ga", "Ga", "Ga", "P", "P", "P", "P", "P", "In", "In", "In", "In", "In", "P", "P", "P", "P", "P", "Ga", "Ga", "Ga", "Ga", "Ga", "P", "P", "P", "P", "P", "In", "In", "In", "In", "In", "P", "P", "P", "P", "P", "Ga", "Ga", "Ga", "Ga", "Ga", "P", "P", "P", "P", "P", "In", "In", "In", "In", "In", "P", "P", "P", "P", "P", "Pt", "Ga", "Ga", "Ga", "Ga", "Ga", "Pt", "P", "P", "Pt", "Pt", "Pt", "Pt", "Pt", "Pt", "Pt", "Pt", "Pt", "P", "Pt", "Pt", "V", "Pt", "V", "V", "V", "Pt", "Pt", "V", "Pt", "Pt", "Pt", "Pt", "Pt", "Pt", "Pt", "Pt", "Pt", "Pt", "V", "V", "V", "V", "V", "Pt", "Pt", "Pt", "Pt", "Pt", "Pt", "Pt", "Pt", "Pt", "Pt", "Pt", "Pt", "Pt", "Pt", "Pt"], "cartesian_positions_angstrom": [[-0.715, 5.7, -15.843], [-3.797, 3.482, -15.815], [2.182, 5.338, -15.728], [-3.239, 8.828, -15.768], [-3.346, 6.19, -15.72], [-0.988, 2.919, -15.683], [-6.242, 6.561, -15.744], [-6.792, 3.89, -15.601], [2.582, 8.295, -15.626], [0.02, 8.166, -15.346], [-1.4, 10.024, -15.112], [-4.355, 10.535, -14.424], [-2.281, 4.431, -13.893], [0.482, 4.443, -13.871], [-5.048, 4.958, -13.823], [-1.913, 1.817, -13.776], [-4.756, 7.66, -13.829], [0.587, 6.688, -13.567], [-1.723, 7.082, -13.533], [0.358, 1.807, -13.396], [-4.105, 2.284, -13.118], [-2.836, 9.583, -12.952], [2.608, 7.662, -12.661], [-3.53, 6.056, -12.467], [-6.821, 3.911, -12.041], [0.091, 3.566, -11.59], [-0.554, 8.41, -11.502], [-4.163, 8.223, -11.304], [-3.776, 3.801, -11.22], [1.618, 7.974, -10.461], [1.883, 4.014, -10.101], [-1.749, 3.935, -10.119], [-5.754, 4.033, -9.969], [-2.247, 8.056, -9.927], [-1.987, 1.838, -8.71], [1.895, 6.127, -8.703], [-1.97, 5.955, -8.561], [-5.978, 6.066, -8.504], [-2.027, 10.044, -8.43], [0.06, 9.994, -7.023], [-3.97, 5.995, -6.996], [-4.111, 10.038, -7.035], [-0.033, 1.976, -7.04], [0.012, 6.013, -7.005], [-4.002, 4.002, -5.714], [-4.002, 8.004, -5.714], [0.0, 0.0, -5.714], [0.0, 4.002, -5.714], [0.0, 8.004, -5.714], [-6.003, 4.002, -4.406], [2.001, 4.002, -4.406], [2.001, 8.004, -4.406], [-2.001, 4.002, -4.406], [-2.001, 8.004, -4.406], [-2.001, 10.005, -2.857], [-6.003, 6.003, -2.857], [2.001, 6.003, -2.857], [-2.001, 2.001, -2.857], [-2.001, 6.003, -2.857], [0.0, 10.005, -1.308], [-4.002, 6.003, -1.308], [-4.002, 10.005, -1.308], [0.0, 2.001, -1.308], [0.0, 6.003, -1.308], [-4.002, 4.002, 0.0], [-4.002, 8.004, 0.0], [0.0, 0.0, 0.0], [0.0, 4.002, 0.0], [0.0, 8.004, 0.0], [-6.003, 4.002, 1.308], [2.001, 4.002, 1.308], [2.001, 8.004, 1.308], [-2.001, 4.002, 1.308], [-2.001, 8.004, 1.308], [-2.001, 10.005, 2.857], [-6.003, 6.003, 2.857], [2.001, 6.003, 2.857], [-2.001, 2.001, 2.857], [-2.001, 6.003, 2.857], [0.0, 10.005, 4.406], [-4.002, 6.003, 4.406], [-4.002, 10.005, 4.406], [0.0, 2.001, 4.406], [0.0, 6.003, 4.406], [-4.002, 4.002, 5.714], [-4.002, 8.004, 5.714], [0.0, 0.0, 5.714], [0.0, 4.002, 5.714], [0.0, 8.004, 5.714], [-5.998, 4.039, 7.064], [2.019, 3.997, 7.053], [1.989, 7.97, 7.066], [-2.023, 4.0, 6.993], [-1.995, 7.957, 6.978], [-1.96, 9.953, 8.47], [-2.052, 5.982, 8.55], [-2.17, 2.019, 8.555], [-6.044, 6.036, 8.678], [2.004, 5.965, 8.667], [-0.144, 2.139, 10.076], [-0.08, 5.893, 10.117], [-3.965, 6.128, 10.172], [-3.887, 2.232, 10.519], [-4.534, 10.194, 10.804], [-2.216, 9.927, 11.022], [-0.747, 0.472, 11.612], [-0.422, 3.982, 11.571], [-3.515, 4.334, 11.635], [-3.014, 7.648, 11.737], [-0.136, 7.476, 11.828], [1.161, 9.437, 12.494], [-6.29, 3.624, 12.687], [2.508, 5.211, 12.675], [-1.943, 4.317, 13.561], [0.857, 3.906, 13.691], [-1.598, 7.1, 13.78], [-1.277, 9.907, 13.894], [-4.679, 4.732, 13.875], [0.405, 1.103, 13.836], [1.217, 6.749, 13.893], [-4.337, 7.552, 13.886], [-4.008, 10.375, 14.108], [-2.27, 1.509, 14.701], [-0.65, 2.85, 15.65], [-3.09, 5.899, 15.68], [-0.393, 5.527, 15.754], [-0.004, 8.349, 15.748], [-3.602, 3.208, 15.823], [-5.968, 6.332, 15.848], [-2.722, 8.682, 15.844], [2.34, 5.093, 15.802], [-6.322, 3.568, 15.831], [2.881, 7.878, 15.96], [-1.542, 7.102, 17.644], [-3.926, 10.254, 17.676], [-2.33, 1.553, 17.685], [-4.734, 4.772, 17.684], [0.824, 3.933, 17.686], [-1.945, 4.342, 17.646], [-4.347, 7.5, 17.622], [1.221, 6.725, 17.683], [-1.155, 9.935, 17.688], [0.464, 1.164, 17.655], [2.442, 5.097, 19.552], [0.056, 8.349, 19.527], [-6.346, 3.556, 19.565], [-0.766, 2.726, 19.586], [-3.133, 5.933, 19.594], [-0.376, 5.525, 19.581], [-2.754, 8.653, 19.548], [2.903, 7.91, 19.514], [-3.544, 3.135, 19.544], [-5.981, 6.369, 19.565], [1.296, 6.73, 21.403], [-1.154, 9.901, 21.387], [0.445, 1.121, 21.426], [-1.948, 4.29, 21.457], [-4.394, 7.547, 21.429], [0.805, 3.91, 21.501], [-1.535, 7.152, 21.49], [-3.933, 10.319, 21.435], [-2.327, 1.524, 21.405], [-4.743, 4.736, 21.376]]}}], "notes_on_the_results": {"notes": ["in cells 1, 2 and 3 the two interfaces together are rich in the semiconductor's anions, as the search could choose among a face's endings and add atoms; a real contact with fewer to draw on could have another barrier", "the chemical potentials given are in the middle of the range that the two crystals allow; the search could add or remove atoms at those, as if from a reservoir, and the interface energy includes what that gained; had the two crystals been their only source, with pure elements left over, the same cells would give about 0.9 J/m², or less if those elements reacted in turn", "in 2 of its 4 cells the two crystals have mixed, so the interface isn't abrupt: the barrier there is that of the mixed layer found, and not of the contact's own crystal and face, and the interface energy includes the heat of that reaction, as far as this thin cell and short search let it go"]}, "run_times": ["structure search with the learned potential PET-MAD, 4 runs (132 to 163 atoms): 820 to 917 s each on 16 vCPUs (AMD EPYC).", "r²SCAN relaxation in our DFT code, 4 runs (132 to 163 atoms): 134 to 307 s each on 16 vCPUs (AMD EPYC, Intel Xeon).", "r²SCAN single point in our DFT code (132 atoms): 2,123 s on 16 vCPUs (Intel Xeon).", "r²SCAN single point in our DFT code, 2 runs (132 to 138 atoms): 237 to 307 s each on 16 vCPUs (AMD EPYC).", "r²SCAN single point in our DFT code (163 atoms): 367 s on 60 vCPUs (AMD EPYC)."]}